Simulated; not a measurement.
{"formula": "NaBa2TcN4", "space_group": "Pmmn", "property": "band gap", "method": {"name": "HSE06, without phonons or spin–orbit coupling, but for the values that name the coupling", "program": "dft", "known_error": "In our tests on 150 semiconductors to which it gave 1 to 4 eV, HSE06 missed the measured gap by 0.3 eV on average, and was up to about 1 eV too narrow in ionic ones."}, "notes": ["HSE06's band edges were sought on its k-mesh, at points where the ground state's bands lie at or near their edges, and where its own levels pointed to a narrower gap. So a place that symmetry doesn't fix is usually taken from those bands, and is only rough.", "Coordinates of k are in the reciprocal axes of the conventional cell."], "structure": {"origin_choice": 2, "cell": {"a": 6.006, "b": 7.851, "c": 6.39}, "sites": [["Na", "2a", 0.25, 0.25, 0.2387], ["Ba", "4e", 0.25, 0.0019, 0.7726], ["Tc", "2b", 0.25, 0.75, 0.2087], ["N", "4e", 0.25, 0.5556, 0.3588], ["N", "4f", 0.5102, 0.25, 0.9631]], "relaxed_in": "r²SCAN", "starting_structure": "a calculated one from the Alexandria database"}, "values": {"band_gap_eV": 2.25, "gap_type": "indirect", "valence_top_at": "zone-boundary point k = (0, 0, 0.5)", "conduction_bottom_at": "near k = (0, 0, 0.23)", "least_direct_gap_eV": 2.32, "least_direct_gap_at": "near k = (0, 0, 0.3)", "band_gap_with_spin_orbit_eV": 2.25}, "ground_state": {"method": "r²SCAN", "program": "dft", "energy_above_hull_meV_per_atom": 0, "band_gap_eV": 1.59, "magnetic_order": "none"}, "notes_on_the_results": {"notes": ["At their nearest, the two edges' k-points lie 0.26 Å⁻¹ apart.", "Spin–orbit coupling doesn't change the gap in r²SCAN on this structure, and so is taken not to change HSE06's."]}, "run_times": {"this_property": ["HSE06 single point with band energies (16 atoms, 36 k-points, bands at 8 k-points): 18 s on 16 vCPUs (AMD EPYC).", "r²SCAN+SOC single point with band energies (16 atoms, 36 k-points, with a search for the band edges over many further k-points): 24 s on 16 vCPUs (Intel Xeon).", "Together these used 11 vCPU-minutes.", "Of these, the runs added for a study of the band edges with spin–orbit coupling (methods run: r²SCAN+SOC) used 6.4 vCPU-minutes.", "A calculation may also rest on runs that weren't added for it."]}}